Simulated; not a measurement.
{"formula": "PtHg4", "space_group": "Im-3m", "property": "surface energy and work function", "of": {"face": "(2 1 1)", "terminations": ["2 Hg, with PtHg2 at 1.28 Å beneath it as cut", "PtHg2, with 2 Hg at 1.28 Å beneath it as cut"]}, "method": {"name": "r²SCAN on a slab", "program": "dft", "known_error": "In our r²SCAN tests, work functions were 0.2 eV too low on average and up to 0.7 (37 faces of 16 crystals), and five elements' mean surface energies within 21% of measurement; compounds' are untested."}, "notes": ["The surface stress is rough: in our test on one face of a metal, it went from 0.8 to 1.9 N/m with the mesh and the thickness.", "The cut breaks 16.5 Hg–Hg (3.14 Å) and 8.3 Pt–Hg (2.72 Å) bonds per nm², for the two new faces together.", "The slab's two sides differ, so its energy and stress are their means, and any pair of numbers is in the order of the terminations.", "The slab is bare and stoichiometric. A learned potential (PET-OMat) chose its cut and starting positions, from which r²SCAN relaxed it, with its middle held. A reconstruction may have been missed, and no other thickness was tried.", "The values leave out spin–orbit coupling."], "caution": "Some of these results are doubtful; see the notes after them.", "structure": {"cell": {"a": 6.284}, "sites": [["Pt", "2a", 0, 0, 0], ["Hg", "8c", 0.25, 0.25, 0.25]], "relaxed_in": "r²SCAN", "starting_structure": "a measured one from the Crystallography Open Database", "slab": {"atoms": 30, "thickness_A": 15.4, "surface_cell": {"a": 5.44, "b": 8.89, "gamma": 90.0}}}, "values": {"mean_surface_energy_J_per_m2": 0.75, "work_function_eV": [4.12, 4.49], "mean_tensile_surface_stress_averaged_over_directions_N_per_m": 0.5, "outer_atoms_move_out_from_slab_middle_A": [{"Hg": -0.06}, {"Pt": -0.22, "Hg": {"least": 0.03, "greatest": 0.63}}]}, "ground_state": {"method": "r²SCAN", "program": "dft", "energy_above_hull_meV_per_atom": 0, "magnetic_order": "none"}, "notes_on_the_results": {"notes": ["Relaxing moves Hg atoms by up to 1.5 Å, so the values are of a face that has rearranged, and may no longer end as it was cut."]}, "run_times": {"this_property": ["The learned potential PET-OMat, first guess at the structure, which DFT may not use (5 atoms): 7 s on 4 vCPUs (AMD EPYC).", "The learned potential PET-OMat, screening and relaxations of candidate slabs, 3 runs (at most 112 atoms): from 30 s (1 face) to 3.5 min (7 faces) on 16 vCPUs, summing to 6.7 min.", "r²SCAN relaxation in a fixed cell, 4 runs (cell with vacuum): from 31 s (15 atoms, 49 k-points, 5 steps) to 3.9 min (30 atoms, 35 k-points, 9 steps) on 16 vCPUs (Intel Xeon), summing to 7.8 min.", "r²SCAN single point, 6 runs: from 24 s (10 atoms, 1,029 k-points) to 3.1 min (50 atoms, 49 k-points, cell with vacuum) on 16 vCPUs (Intel Xeon), summing to 9.2 min.", "r²SCAN single point, 2 runs (5 atoms): 53 s (1,500 k-points) and 59 s (1,701 k-points) on 4 vCPUs (Intel Xeon).", "Together these used 6.4 vCPU-hours.", "These runs were for 4 cuts of its faces together."]}}